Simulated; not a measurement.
{"formula": "BaPuO3", "space_group": "Pm-3m", "property": "relaxed structure and formation energy", "method": {"name": "r²SCAN+U (U = 1 eV on Pu)", "program": "dft", "known_error": "On 18 oxides and halides of Np and Pu in our tests, each left out of the fit of its elements' energies, it missed measured formation enthalpies by 0.04 eV per atom on average, but, partly against estimated enthalpies, it put some halides 0.05 to 0.27 too low."}, "notes": ["A learned potential took the relaxation's first steps, and DFT finished it. No distortion of lower symmetry was looked for, except any that an order of spins or orbitals brings, so the crystal may be unstable against one.", "The values with spin–orbit coupling rest on a further run, with no atom moved and the spins started along c. All the others leave it out.", "The hull is built from a list of measured and predicted phases of these elements, in the same method. Most of those were relaxed by a learned potential and then loosely by DFT, which in a few left the potential's cell as it was.", "The energies of the metals with a U, and of O₂, F₂ and Cl₂, each have a shift that is fitted to measured formation enthalpies.", "The density takes Pu's mass number as 244.", "The formation energy is relative to bcc Ba, Pu's fitted energy and O₂'s fitted energy.", "A real form can lie above another if it is made at high pressure or temperature. DFT can also misrank two forms, as r²SCAN puts rutile above anatase, and hcp Co above bcc.", "The moments on plutonium are the spins alone, without the orbital moment, which opposes the spin and is usually as large or larger. The real moments on plutonium, and their order, may be quite different, or they may vanish.", "Plutonium has no stable isotope, so this crystal is radioactive.", "Its gap is called direct or indirect in the zone of the magnetic cell, which is twice as large as the crystal's primitive cell and folds its bands.", "The formation energy isn't corrected for spin–orbit coupling.", "In our tests on NpO₂ and PuO₂, the gap in r²SCAN+U was 0.9 to 1.4 eV too narrow (against the measured gaps in McCleskey et al., J. Appl. Phys. 113, 013515, 2013).", "With spin–orbit coupling a gap in r²SCAN+U is usually too narrow, so it needn't be nearer the real one than the gap without.", "r²SCAN+U can choose the wrong magnetic order, or give one to a crystal that really has none."], "caution": "Some of these results are doubtful; see the notes after them.", "values": {"formation_energy_eV_per_atom": -3.338, "energy_above_hull_meV_per_atom": 43, "band_gap_eV": 1.81, "gap_is_direct": false, "least_direct_gap_eV": 1.89, "density_g_per_cm3": 8.28, "volume_Å3_per_atom": 17.23, "magnetic_order": "antiferromagnetic", "kind_of_order_is_decided_in_this_method": true, "net_moment_μB_per_formula_unit": 0.0, "band_gap_with_spin_orbit_eV": 1.55, "dimensions_of_bonding": 3, "is_polar": false, "nearest_neighbours_Å": {"Pu–O": 2.21, "Ba–O": 3.12}, "neighbours": {"Ba": "12 O at 3.12 Å [BaO₁₂ cuboctahedron]", "Pu": "6 O at 2.21 Å [PuO₆ octahedron]", "O": "2 Pu at 2.21 Å (180° apart) and 4 Ba at 3.12 Å"}, "shortest_distances_of_other_pairs_Å": {"Ba–Pu": 3.82}, "lowest_mixture_of_other_formulas": [{"formula": "Ba3Pu2O7", "space_group": "Cmcm", "share_of_atoms": 0.8, "formation_energy_eV_per_atom": -3.294, "structure_is_by_analogy": true}, {"formula": "PuO2", "space_group": "Fm-3m", "share_of_atoms": 0.2, "formation_energy_eV_per_atom": -3.613, "structure_is_from": "the Materials Project"}], "energy_above_that_mixture_meV_per_atom": 20}, "measured": ["Measured: density 8.52 g/cm³ (cubic).", "Measured on BaPuO3 (phase not stated): formation enthalpy -1654.2 kJ/mol (single crystal, 298 K, calorimetry).", "Measured on BaPuO3 (Pnma): formation enthalpy -1661 kJ/mol (a second-law value, by Knudsen-cell mass spectrometry).", "Measured on BaPuO3 (Pnma): volume 16.84 Å³/atom (diffraction)."], "structure": {"cell": {"a": 4.416}, "sites": [["Ba", "1a", 0, 0, 0], ["Pu", "1b", 0.5, 0.5, 0.5], ["O", "3c", 0, 0.5, 0.5]], "relaxed_in": "r²SCAN+U (U = 1 eV on Pu)", "before_relaxation": {"source": "a calculated one from the Materials Project", "space_group": "Pm-3m", "cell": {"a": 4.381}, "sites": [["Ba", "1a", 0, 0, 0], ["Pu", "1b", 0.5, 0.5, 0.5], ["O", "3c", 0, 0.5, 0.5]]}}, "notes_on_the_results": {"notes": ["Through its 12 O, Ba shares faces with 6 Ba and 8 Pu, and corners with 12 Ba. Through its 6 O, Pu shares faces with 8 Ba, and corners with 6 Pu (Pu–O–Pu 180°).", "The crystal lies 43 meV per atom above another structure of this formula, a measured one (COD 2107061) in space group Pnma. That structure has a formation energy of −3.381 eV per atom and 16.9 Å³ per atom, and is listed with 20 atoms in its primitive cell. On its own mesh of k-points, that structure's gap is 1.4 eV in r²SCAN+U (a full calculation may find another magnetic order, and a gap that differs by about 1 eV).", "The relaxed crystal is itself among the listed phases, one from the Materials Project, and the Materials Project or the COD lists a sample in its space group.", "In rougher runs, whose k-points may differ, another magnetic order lies only 1.5 meV per Pu above the one that is given, and has a gap in r²SCAN+U that is about 0.3 eV narrower.", "An order of the f orbitals strains the crystal by up to 0.7%, which is averaged out in the structure that is given.", "Occupations of the f shells' natural orbitals, out of 1 for each spin, with U = 1 eV on Pu: Pu, majority 0.99 × 4, 0.17 × 2, 0.15 and minority 0.12 × 3, 0.05 × 3, 0.00. These 5f orbitals are found without spin–orbit coupling, which would mix them, so the real states are combinations of them.", "The electrons with a U may settle in several states, and this is the lowest that a search found in this cell. The orbitals with a U have less symmetry than the starting structure, and the atoms were free to follow."]}, "run_times": {"relaxation_and_ground_state": ["r²SCAN+U single point, 13 runs (spin-polarised): from 5 s (5 atoms, 108 k-points) to 31 s (20 atoms, 32 k-points, light settings) on 4 vCPUs (AMD EPYC), summing to 3.6 min.", "r²SCAN+U search for the lowest filling of the orbitals, 3 runs (spin-polarised, light settings): from 8 s (10 atoms, 16 k-points) to 50 s (5 atoms, 32 k-points) on 4 vCPUs (AMD EPYC), summing to 78 s.", "r²SCAN+U relaxation, 3 runs (5 atoms, 108 k-points, spin-polarised): from 22 s (4 steps) to 79 s (6 steps) on 4 vCPUs (AMD EPYC), summing to 2.1 min.", "r²SCAN+U relaxation, 3 runs (spin-polarised): from 21 s (5 atoms, 500 k-points, 2 steps) to 31 s (10 atoms, 6×6×6 k-mesh, 4 steps) on 16 vCPUs (AMD EPYC), summing to 75 s.", "r²SCAN+U single point with band energies (10 atoms, 6×6×6 k-mesh, bands at 60 k-points, spin-polarised): 17 s on 16 vCPUs (Intel Xeon).", "r²SCAN+U single point with band energies, 2 runs (10 atoms, spin-polarised): 19 s (50 k-points, bands at 10 k-points) and 28 s (6×6×6 k-mesh, bands at 16 k-points) on 4 vCPUs (AMD EPYC).", "r²SCAN+U+SOC single point with band energies (10 atoms, 50 k-points, bands at 10 k-points): 3.3 min on 4 vCPUs (AMD EPYC).", "r²SCAN+U+SOC single point with band energies (10 atoms, 50 k-points, with a search for the band edges over many further k-points): 2.1 min on 16 vCPUs (AMD EPYC).", "Together these used 1.7 vCPU-hours."]}}